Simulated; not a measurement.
{"formula": "Y3Ag4Sn4", "space_group": "Immm", "property": "optical response and colour of a metal", "method": {"name": "r²SCAN", "program": "dft", "known_error": "In our tests on 21 metals, its reflectance near 633 nm missed the measured one by 4 percentage points in the median, but by 19 to 28 in copper, TiN and AuAl₂, and in an earlier test by 38 in VN."}, "notes": ["The spectrum is that of independent particles, without local fields or spin–orbit coupling. The free electrons' damping isn't calculated, but taken as 0.1 eV. The transitions between bands are smeared by 0.1 eV, and their lifetimes, which would smooth peaks and dips, are left out.", "A reflectance is a flat surface's at normal incidence, and the colour is that of its mirror reflection in daylight. They and ε are means over polarisations. The film is free-standing and has that mean ε, and the sunlight is AM1.5G. The sphere is far smaller than the wavelength, and a value for a range is a mean over photon energy.", "r²SCAN puts the filled d bands of Ag too high, so any transitions from them begin too low, in a true metal by some tenths of an eV.", "The lowest plasmon is taken as the first energy at which ε₁ rises through zero with an ε₂ under 2, or under 5 if that zero is sharp. The strongest peak of energy loss can lie far higher. Over 8 eV ε₁ often grazes zero, so the plasmon can be many eV wide, and another zero could have counted. Its energy hasn't been tested against measurement.", "The remaining notes are on the crystal's structure and ground state.", "r²SCAN puts grey tin, the reference for Sn, about 0.1 eV per atom too far below white tin, the metal (against the real difference in Mehl et al., arXiv:2010.07168). So a metal's formation energy can be about 0.1 eV too high for each Sn atom, as our fit to measured intermetallics also finds, with a wide scatter. That changes its energy above the hull only where elemental Sn is a competing phase."], "structure": {"cell": {"a": 4.563, "b": 7.347, "c": 15.232}, "sites": [["Y", "2a", 0, 0, 0], ["Y", "4j", 0.5, 0, 0.3713], ["Ag", "8l", 0, 0.3028, 0.3285], ["Sn", "4h", 0, 0.1951, 0.5], ["Sn", "4i", 0, 0, 0.2149]], "relaxed_in": "r²SCAN", "starting_structure": "a calculated one, made by putting other elements into a structure from the Materials Project or the Crystallography Open Database and relaxing it with the learned potential PET-OMat"}, "values": {"unscreened_plasma_energy_of_free_electrons_eV": 2.97, "least_unscreened_plasma_energy_over_polarisations_eV": 2.16, "polarisation_of_plasmon_and_onset": "along a", "lowest_plasmon_eV": 12.5, "interband_onset_eV": null, "reflectance_percent": {"450 nm": 50, "550 nm": 49, "633 nm": 49, "650 nm": 49}, "permittivity_at_633_nm": {"ε1": 7.4, "ε2": 20}, "interband_ε2": {"0.5 eV": 35, "0.75 eV": 20, "1 eV": 16, "1.25 eV": 16, "1.5 eV": 22, "2 eV": 19, "3 eV": 19, "5 eV": 6.8}, "colour_CIELAB": {"L*": 75, "a*": 1, "b*": -2, "C*": 2}, "sunlight_absorbed_by_an_opaque_piece_percent": 49, "daylight_through_a_10_nm_film_percent": 23, "width_of_hyperbolic_range_eV": 0.0, "absorption_of_a_small_sphere_in_water_um2_per_um3": {"400 to 700 nm": 12, "700 to 1350 nm": 5.0}, "mean_interband_ε2_from_800_to_2500_nm": 20}, "ground_state": {"method": "r²SCAN", "program": "dft", "energy_above_hull_meV_per_atom": 2, "magnetic_order": "none"}, "notes_on_the_results": {"notes": ["The free electrons' plasma energy is 2.97 eV (3.7 along a, 2.9 along b and 2.2 along c). The plasmon is given for light polarised along a, where the crystal conducts best. That polarisation's ε₁ first rises through zero at 0.98 eV, but with an ε₂ of 14 that is too damped to count as a plasmon. The lowest zero that is sharp, or has little loss, is the plasmon at 12.50 eV.", "Up to 8 eV, the mean ε₂ of the transitions between bands has a local peak of 23 at 1.6 eV. For light polarised along a, the ε₂ of the transitions between bands is already over 1 at 0.3 eV, the lowest energy that is looked at, so no onset is given. A clear window, in which it stays under 1 just above the plasmon, is looked for only where the plasmon lies under 5 eV.", "At 633 nm, depending on the polarisation, it reflects 45% along a, 51% along b and 49% along c, a contrast of 6 points.", "The absorption of a small sphere of it in water has no strong, clear peak between 0.5 and 5 eV, but rises to 80 μm² per μm³ by 5 eV. The sphere's plasmon needs ε₁ near −3.5 and a small ε₂.", "From 0.32 eV to 0.97 eV, ε₁ is negative for one polarisation and positive for another, and that is the widest of several such stretches. But to count as hyperbolic it has to be larger in size than ε₂ in both, and no such range is 0.05 eV wide. Within that stretch it comes nearest at 0.80 eV, where ε is −9.2 + 17i along a, −3.3 + 21i along b and 11 + 22i along c."]}, "run_times": {"this_property": ["r²SCAN single point with independent-particle optics (11 atoms, 240 k-points, 60-point k-mesh for the optics, 170 bands, k·p interpolation between the k-points): 95 s on 4 vCPUs (AMD EPYC)."]}}